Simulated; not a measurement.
{"formula": "Ba2Au3Ge5", "space_group": "Ibam", "property": "electric field gradients and quadrupole couplings", "method": {"name": "r²SCAN", "program": "dft", "known_error": "In our tests on 74 crystals, 83 quadrupole couplings of various elements lay typically 10% from the measured ones, and within 25% four times in five, though small ones can be far off."}, "notes": ["Spin–orbit coupling is left out, which can move the gradients at and beside Au. In our tests it moved some heavy elements' by next to nothing, and Bi's in Bi₂Se₃ by over half."], "caution": "Some of these results are doubtful; see the notes after them.", "values": {"sites": null}, "structure": {"cell": {"a": 10.513, "b": 13.172, "c": 6.579}, "sites": [["Ba", "8j", 0.2465, 0.3772, 0], ["Au", "4a", 0, 0, 0.25], ["Au", "8j", 0.1208, 0.6292, 0], ["Ge", "4b", 0.5, 0, 0.25], ["Ge", "8g", 0, 0.2454, 0.25], ["Ge", "8j", 0.1283, 0.1253, 0]], "relaxed_in": "r²SCAN", "starting_structure": "a calculated one from the Alexandria database"}, "ground_state": {"method": "r²SCAN", "program": "dft", "energy_above_hull_meV_per_atom": 11, "magnetic_order": "none"}, "notes_on_the_results": {"notes": ["The gradients are for atoms at rest. Vzz is the tensor's principal value of largest size, in 10²¹ V/m², and η its asymmetry. C_Q is the size of eQVzz/h, for ¹⁹⁷Au, which has spin 3/2 and Q = +547 mb (Stone, IAEA, INDC(NDS)-0833, 2021). A site's number counts its element's sites in the structure's order. None is given as a value, since a gradient at Au didn't settle.", "The gradient at Au1 didn't settle, since its Vzz of about −0.51 changes by 0.33 on a coarser mesh of k-points.", "At Au2, Vzz = −3.78 at 23° to its shortest bond (to Ge) and η = 0.32, so ¹⁹⁷Au has C_Q = 50.0 MHz and its NQR line at 25.4 MHz. A coarser mesh of k-points changes it by 6%.", "By Löwdin's projections, Au2's d orbitals hold 9.55 electrons, and dxy + dx²−y² − (dxz + dyz)/2 − dz² is −0.02, with z along the axis of Vzz. These counts move charge from anions to cations, so they compare only between sites with like neighbours, and to about 0.03 electron. A positive imbalance makes Vzz more positive, but uneven p orbitals, which aren't counted, often outweigh it.", "Vzz at other sites: Ba +3.00, Ge1 −10.7, Ge2 −8.69, Ge3 +2.28 (with η = 0.96, so of unsure sign).", "At another element's site that isn't called unsure, a coarser mesh of k-points may change the gradient by up to a quarter, or by 0.04 × 10²¹ V/m² where it is small."]}, "run_times": {"this_property": ["r²SCAN single point with electric field gradients, 2 runs (20 atoms, 800 eV cutoff): 43 s (256 k-points) and 69 s (500 k-points) on 16 vCPUs (AMD EPYC).", "r²SCAN single point (20 atoms, 256 k-points): 27 s on 16 vCPUs (AMD EPYC).", "Together these used 37 vCPU-minutes."]}}